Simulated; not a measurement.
{"formula": "TlHBr2", "space_group": "I4/mcm", "property": "effective masses", "method": {"name": "r²SCAN+rVV10 without spin–orbit coupling or phonons, as the bare bands' conductivity masses, averaged over each edge's carriers at 300 K", "program": "The DFT code and BoltzTraP2 26.3.1", "known_error": "Without spin–orbit coupling, masses in compounds of Tl, Pb, Bi, Po or At can be far off, and in our tests on two lead chalcogenides were about four times the measured ones or more."}, "notes": ["A carrier's mass is the harmonic mean over directions.", "The distance to the next band is the least at one k-point, among the states within 0.1 eV of the edge.", "Spin–orbit coupling on its heavy atoms can change the masses markedly.", "Coordinates of k are in the reciprocal axes of the conventional cell.", "The remaining notes are on the crystal's structure and ground state.", "Without spin–orbit coupling, the gap in r²SCAN+rVV10 of a halide of Tl or Pb is typically about 10% too narrow.", "With spin–orbit coupling a gap in r²SCAN+rVV10 is usually too narrow, so it needn't be nearer the real one than the gap without."], "values": {"electron_mass_mₑ": 0.31, "electron_masses_by_direction_mₑ": {"in the ab plane": 0.35, "along c": 0.25}, "electron_density_of_states_mass_mₑ": 0.3, "effective_density_of_conduction_states_at_300_K_per_cm3": 4.2e+18, "conduction_bottom_at": "zone-boundary point k = (0, 0, 1)", "distance_to_the_next_conduction_band_eV": 1.75, "hole_mass_mₑ": 0.59, "hole_masses_by_direction_mₑ": {"in the ab plane": 0.58, "along c": 0.6}, "hole_density_of_states_mass_mₑ": 0.57, "effective_density_of_valence_states_at_300_K_per_cm3": 1.1e+19, "valence_top_at": "zone-boundary point k = (0, 0, 1)", "distance_to_the_next_valence_band_eV": 0.69}, "structure": {"cell": {"a": 7.434, "c": 7.763}, "sites": [["Tl", "4a", 0, 0, 0.25], ["H", "4d", 0, 0.5, 0], ["Br", "8h", 0.1617, 0.6617, 0]], "relaxed_in": "r²SCAN+rVV10", "starting_structure": "a calculated one, made by putting other elements into a structure from the Materials Project or the Crystallography Open Database and relaxing it with the learned potential PET-OMat"}, "ground_state": {"method": "r²SCAN+rVV10", "program": "dft", "energy_above_hull_meV_per_atom": 0, "magnetic_order": "none"}, "run_times": {"this_property": ["r²SCAN+rVV10 single point with band energies, 4 runs (8 atoms, 45 k-points): from 5 s (bands at 36 k-points) to 6 s (bands at 55 k-points) on 4 vCPUs, summing to 22 s.", "r²SCAN+rVV10 single point with band energies, 2 runs (8 atoms, 45 k-points, bands at 320 k-points): 6 to 9 s each on 16 vCPUs (Intel Xeon).", "BoltzTraP2, band interpolation and Boltzmann transport (8 atoms, 2 bands, 171 irreducible k-points): 7 s on 4 vCPUs (AMD EPYC).", "Together these used 5.9 vCPU-minutes."]}}